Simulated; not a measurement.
{"title": "A matched pair for the selective deposition of HfO₂: HfCl₄, with BuSH as the inhibitor, on Cu(111) and on chlorinated cristobalite", "precursor": "HfCl₄ [hafnium tetrachloride]", "inhibitor": "BuSH [butanethiol]", "co-reactant": "H₂O [water]", "series": ["Selective deposition: HfCl₄ [hafnium tetrachloride], after BuSH [butanethiol], on two surfaces. The first is bare Cu(111), and the second is each member in turn"], "method": "Plane-wave PAW DFT, on periodic slabs. Learned potentials quenched any glass and proposed the poses and paths, and r²SCAN+rVV10 refined the lowest, so it gives the structures, bond lengths and charges. The other functionals' energies are single points on those structures, with hybrids only where the slab has a gap. A lower pose or path may exist, and only a few sorts of first reaction were searched. On a layer those were up to three sorts at what is left of the surface, and one attack on the inhibitor.", "known_errors": "Such calculations failed our test of whether they predict a measured selectivity. A kinetic rule, which we fixed beforehand, turned their energies into a call of growth on one surface, on the other, or with no selectivity. It was right for 22 of 50 published cases (44%), where always saying “no selectivity” is right for 25. Of the 25 selective cases it got 6 and had 3 backwards, and it called 9 of the other 25 selective. Where all the functionals agreed it was right for 19 of 38. On 24 further cases it got 11, as does that same guess. This tests the slabs, the energies and that rule together, and says nothing of any one energy's accuracy. The simpler comparisons of rates that are given here weren't tested themselves, and neither they nor the methods' agreement should be read as a forecast of whether or where a film grows. Each surface is one small, ideal patch, which is taken to stay as it is. A rate is that of the most reactive site that was found, however scarce, so a face with few such sites can seem as reactive as one with many. Steps, grain boundaries, dirt, later reactions, the precursor's decomposition in the gas and the growth of nuclei are left out, so a ratio of first steps' rates isn't a film's selectivity. This method's transition states missed our check against measurements: r²SCAN+rVV10 put 18 of 19, mostly of small molecules on silicon and metals, lower against the gas than experiments do, and was off by 0.38 eV on average (76% of their mean size, or 3.7 decades in a rate at 250 °C), and rev-vdW-DF2 by 0.30 eV (59%). A second check judged r²SCAN+rVV10's mean errors by pass marks that we fixed beforehand. Its measurements are mostly of small molecules, and its desorptions mostly of weakly bound ones, near 200 K. The 55 free-energy barriers to desorption from metals were 22% off, mostly too high, which passes, but is no better than guessing one value for all (rev-vdW-DF2 was 30% off, mostly too low, and misses). Without Au and Ag r²SCAN+rVV10's error is 32%, which would miss. The 31 on bare oxides and graphite were 18% off, which passes (rev-vdW-DF2 was 29% off, and misses). The 20 prefactors of desorption were 1.5 decades off, mostly too high, which only just passes, but is no better than guessing one value for all. The 16 free-energy barriers to a first reaction on metals were 26% off, mostly too low, which misses (rev-vdW-DF2 was 26% off, mostly too low, and misses). The 14 free-energy barriers to a layer's decomposition on metals were 51% off, mostly too high, which misses, and is no better than guessing one value for all (rev-vdW-DF2 was 50% off, and misses). The worst was four times too high, in a perfect layer that left its fragments no free site, and 3 more layers gave no value. The 10 chances that a precursor reacts at a collision were 4.2 decades off, too high in 8, which misses, and is no better than guessing one value for all (rev-vdW-DF2 was 4.0 decades off, too high in 8, and misses). About half of those references are our estimates from the dose that saturates a face, whereas the calculation is for its best site. The 12 chances that H₂ or CH₄ reacts at a collision with a metal were 1.6 decades off, too high in 12, which passes (rev-vdW-DF2 was 1.0 decades off, too high in 10, and passes). The 43 full layers' densities were 27% off, which misses. On metals the outcome was right for 42 of 43 molecules that react on heating, and 18 of 27 that leave whole, which misses. Another 5 of its slowest cases hadn't ended. No rate was checked for a precursor of Mo, Ru or Hf, on a native oxide, or for any precursor on a layer.", "definitions": "Energies are electronic ones, in eV, with no zero-point term. A binding energy, a top and a reaction energy count from the surface and the molecule apart, and are negative where they lie lower. A reaction's top is its highest saddle, or what stands in for one, and its products may lie higher still. Its barrier is that top above the whole molecule's bound state, as it's given. No barrier was searched between that state and the gas or a path's start, so the desorption barrier is taken as the binding's size. A reaction's values are those of the site where its path was followed, and its product may lie lower at another. A table of the fastest reaction's rates takes each method's own fastest at each temperature. But on a layer each reaction's way in from the gas was followed too, and gives the top where it's the harder step. A layer's loss counts from the intact layer, with any co-reactant apart. It's that of one of the better-held molecules, so a weaker one may go sooner, and the last ones later. A method that has no value for it is given r²SCAN+rVV10's in the fates. Those and the uptakes are a freshly dosed layer's, before any co-reactant. A star marks what is bound to the surface, and ·H a molecule or ligand that has taken up a hydrogen.", "rates": {"about": "Rates are by transition-state theory, from each named method's energies on r²SCAN+rVV10's structures, with a value for each temperature. The spread is the range of the methods' logarithms. rev-vdW-DF2 and optB88-vdW are close kin, so their agreement shows little. Gases are ideal, with their translation, rigid rotation, symmetry number and spin. Calculated vibrations are r²SCAN+rVV10's harmonic ones, of the whole molecule and of the surface's light atoms that it engages. A small imaginary one counts as real, and any under 50 cm⁻¹ is raised to that. Vibrations from the clean face are r²SCAN+rVV10's harmonic ones for the same sort of state without the inhibitor, so they leave out any entropy that crowding takes. Estimated vibrations come from a rule of ours, which turns a gas's rigid motions into soft vibrations and is fitted to calculated ones, so their prefactors are only typical ones. On 919 calculated states, most of them outside that fit, it misses the free energy's thermal part by 12% on average (about 13-fold in a rate at 280 °C), and by far more with bulky ligands, so it's shifted to match a like calculated state where there is one. Every site is taken to cover 0.2 nm², to match the calculated one, to ignore its neighbours and to trap each molecule that strikes it while it's empty. Desorption follows from that by detailed balance. “At once” marks a constant over kT/h, about 10¹³ s⁻¹, where this theory fails and no spread is given. A reaction's rate is how fast an unreacted site is converted for good, if that were its only reaction. A product can fall back until its by-product leaves, or until a further step uses it up, which is assumed to take a second. Only the time that a site spends unreacted is counted, so a rate can exceed that step's. A layer's group that leaves as a molecule counts as lost only once it's in the gas. An H atom that splits off an arriving molecule on a metal is assumed not to return. The rate includes the wait for a molecule, so it can't exceed the collisions, and methods that all reach that limit may still differ on the barrier. Tunnelling, other conformers and a weakly bound molecule's free gliding are left out, so the spread isn't the whole error. These are single steps on an ideal face, and not rates of growth.", "celsius": [150, 250, 350], "pressures_Pa": {"precursor": 10, "inhibitor": 100, "co-reactant": 100}}, "surfaces": {"Cu(111)": {"is": "bare Cu(111)", "work_function_eV": {"r²SCAN+rVV10": 4.93}}, "chlorinated cristobalite": {"is": "α-cristobalite SiO₂(101) with 4.9 Cl per nm²", "slab's_band_edges_from_the_vacuum_eV": {"r²SCAN+rVV10": {"highest_filled": -8.57, "lowest_empty": -1.79}, "HSE06-D3(BJ)": {"highest_filled": -9.26, "lowest_empty": -1.52}}}}, "precursor_on_the_clean_surfaces": {"Cu(111)": {"cell": "0.88 nm², 64 atoms before the gas, 4×4 k-points and 510 eV", "whole_molecule": {"held_by": "4 bonds between its Hf and the face's Cu and 3 bonds between its Cl and the face's Cu", "shortest_distances_Å": {"its Hf to the face's Cu": 2.51, "its Cl to the face's Cu": 2.43}, "its_most_stretched_bond": "Hf–Cl, by 8%", "bader_charge_of_the_bound_molecule_e": -0.3, "binding_energy_eV": {"r²SCAN+rVV10": -1.24, "rev-vdW-DF2": -0.72, "optB88-vdW": -0.78, "spread": "0.52 eV (42%)"}, "vibrations": "calculated", "desorption": {"log10_prefactor_per_second_at_250_C": 16.5, "log10_rate_constant_per_second": {"r²SCAN+rVV10": [3.0, 5.6, 7.4], "rev-vdW-DF2": [9.2, 10.6, 11.6], "optB88-vdW": [8.5, 10.1, 11.1], "spread": [6.2, 5.0, 4.2]}}}, "fastest_reaction_by_r²SCAN+rVV10_at_250_C": {"equation": "HfCl₄ → HfCl₃* + Cl*", "doubts": ["Some of these results are doubtful; see the notes after them."], "sort": "scission of its Hf–Cl bond", "lengths_at_its_top_Å": {"Hf–Cl, parting": 2.95}, "bader_charge_of_the_gas's_atoms_at_its_end_e": -0.21, "reaction_energy_eV": {"r²SCAN+rVV10": -1.19, "rev-vdW-DF2": -0.71, "optB88-vdW": -0.77, "spread": "0.48 eV (40%)"}, "vibrations": "calculated", "log10_prefactor_per_second_at_250_C": 12.8, "notes_on_the_results": {"doubts": ["By r²SCAN+rVV10 at 250 °C its product mostly falls back, so its rate rests on the assumed further step, and would be higher if that is quicker, as when its parts move apart on the metal or one of them desorbs."]}}}, "chlorinated cristobalite": {"cell": "1.63 nm², 104 atoms before the gas, 1×1 k-points and 540 eV", "whole_molecule": {"held_by": "1 bond between its Hf and the face's Cl", "shortest_distances_Å": {"its Hf to the face's Cl": 3.11}, "bader_charge_of_the_bound_molecule_e": -0.01, "binding_energy_eV": {"r²SCAN+rVV10": -0.37, "rev-vdW-DF2": -0.29, "optB88-vdW": -0.48, "HSE06-D3(BJ)": -0.5, "ωB97M-V": -0.44, "spread": "0.21 eV (57%)"}, "vibrations": "calculated", "desorption": {"log10_rate_constant_per_second": {"r²SCAN+rVV10": ["at once", "at once", "at once"], "rev-vdW-DF2": ["at once", "at once", "at once"], "optB88-vdW": [12.1, 12.9, "at once"], "HSE06-D3(BJ)": [11.8, 12.7, "at once"], "ωB97M-V": [12.5, "at once", "at once"]}}}, "fastest_reaction_by_r²SCAN+rVV10_at_250_C": {"equation": "HfCl₄ → HfCl₃* + Cl*, opening one of the face's Si–O bonds", "doubts": ["Some of these results are doubtful; see the notes after them."], "sort": "scission of its Hf–Cl bond", "lengths_at_its_top_Å": {"Hf–Cl, parting": 2.71, "O–Si, parting": 2.31, "Hf–O, forming": 2.14, "Cl–Si, forming": 2.21}, "bader_charge_of_the_gas's_atoms_at_its_end_e": -0.13, "reaction_energy_eV": {"r²SCAN+rVV10": 1.55, "rev-vdW-DF2": 1.64, "optB88-vdW": 1.45, "HSE06-D3(BJ)": 1.39, "ωB97M-V": 1.4, "spread": "0.25 eV (16%)"}, "vibrations": "calculated", "log10_prefactor_per_second_at_250_C": 11.6, "notes_on_the_results": {"doubts": ["By r²SCAN+rVV10 at 250 °C its product mostly falls back, so its rate rests on the assumed further step, and would be higher if that is quicker."]}}}}, "inhibitor_on_the_clean_surfaces": {"Cu(111)": {"cell": "0.88 nm², 64 atoms before the gas, 4×4 k-points and 510 eV", "whole_molecule": {"held_by": "1 bond between its S and the face's Cu", "shortest_distances_Å": {"its S to the face's Cu": 2.34}, "bader_charge_of_the_bound_molecule_e": 0.05, "binding_energy_eV": {"r²SCAN+rVV10": -1.14, "rev-vdW-DF2": -0.9, "optB88-vdW": -1.0, "spread": "0.24 eV (21%)"}, "vibrations": "calculated", "desorption": {"log10_prefactor_per_second_at_250_C": 17.3, "log10_rate_constant_per_second": {"r²SCAN+rVV10": [4.6, 7.0, 8.7], "rev-vdW-DF2": [7.4, 9.3, 10.6], "optB88-vdW": [6.3, 8.4, 9.9], "spread": [2.8, 2.3, 1.9]}}}, "fastest_reaction_by_r²SCAN+rVV10_at_250_C": {"equation": "BuSH → SBu* + H*, by S–H scission", "doubts": ["Some of these results are doubtful; see the notes after them."], "sort": "scission of its S–H bond", "lengths_at_its_top_Å": {"S–H, parting": 1.67}, "bader_charge_of_the_gas's_atoms_at_its_end_e": -0.68, "reaction_energy_eV": {"r²SCAN+rVV10": -1.89, "rev-vdW-DF2": -1.42, "optB88-vdW": -1.44, "spread": "0.47 eV (25%)"}, "vibrations": "calculated", "log10_prefactor_per_second_at_250_C": 13.1, "notes_on_the_results": {"doubts": ["Its reaction energy is that of a lower form of the product, to which no way was calculated."]}}, "other_reactions": [{"equation": "BuSH → SH* + C₄H₉*", "doubts": ["Some of these results are doubtful; see the notes after them."], "r²SCAN+rVV10": {"reaction_energy_eV": -1.34}, "notes_on_the_results": {"doubts": ["At 250 °C its product mostly falls back.", "Its reaction energy is that of a lower form of the product, to which no way was calculated."]}}]}, "chlorinated cristobalite": {"cell": "1.63 nm², 104 atoms before the gas, 1×1 k-points and 540 eV", "whole_molecule": {"held_by": "no bond or hydrogen bond, going by distances", "shortest_distances_Å": {"its S to the face's Cl": 3.44}, "bader_charge_of_the_bound_molecule_e": 0.0, "binding_energy_eV": {"r²SCAN+rVV10": -0.41, "rev-vdW-DF2": -0.37, "optB88-vdW": -0.56, "HSE06-D3(BJ)": -0.48, "ωB97M-V": -0.48, "spread": "0.19 eV (46%)"}, "vibrations": "calculated", "desorption": {"log10_rate_constant_per_second": {"r²SCAN+rVV10": ["at once", "at once", "at once"], "rev-vdW-DF2": ["at once", "at once", "at once"], "optB88-vdW": [11.4, 12.5, "at once"], "HSE06-D3(BJ)": [12.5, "at once", "at once"], "ωB97M-V": [12.4, "at once", "at once"]}}}, "fastest_reaction_by_r²SCAN+rVV10_at_250_C": {"equation": "Cl* + BuSH → SBu* + HCl", "sort": "condensation of its S–H with the face's Cl", "lengths_at_its_top_Å": {"Cl–Si, parting": 2.11, "H–S, parting": 1.34, "H–Cl, forming": 2.73, "S–Si, forming": 2.89}, "reaction_energy_with_the_by_product_in_the_gas_eV": {"r²SCAN+rVV10": 0.24, "rev-vdW-DF2": 0.2, "optB88-vdW": 0.12, "HSE06-D3(BJ)": 0.16, "ωB97M-V": 0.21, "spread": "0.12 eV (50%)"}, "desorption_barrier_of_the_by_product_eV": {"r²SCAN+rVV10": 0.33, "rev-vdW-DF2": 0.31, "optB88-vdW": 0.37, "HSE06-D3(BJ)": 0.34, "ωB97M-V": 0.27, "spread": "0.10 eV (30%)"}, "vibrations": "calculated", "log10_prefactor_per_second_at_250_C": 11.5}, "other_reactions": [{"equation": "BuSH → SBu* + H*, by S–H scission, opening one of the face's Si–O bonds", "r²SCAN+rVV10": {"reaction_energy_eV": 0.96}, "notes_on_the_results": {"doubts": ["At 250 °C its product mostly falls back.", "A path with a saddle 0.15 eV lower was passed over, for its poorer product or its other stages."]}}]}}, "inhibitor_layers": {"Cu(111)": {"form": "a layer of C₄H₉S from BuSH, held by S–Cu bonds (BuSH → C₄H₉S* + ½ H₂)", "molecules_in_the_cell": 9, "molecules_per_nm2": 6.1, "height_Å": 7.9, "bonds_to_the_face": {"S–Cu": {"for_each_molecule": 3.0, "mean_Å": 2.31}}, "share_of_the_face_hidden_from_above": 0.97, "widest_opening_from_above_Å": 0.4, "widest_opening_with_one_missing_Å": 2.2, "energy_of_adding_the_first_eV": {"r²SCAN+rVV10": -1.59, "rev-vdW-DF2": -1.2, "optB88-vdW": -1.23, "spread": "0.39 eV (25%)"}, "loss_by_heat": {"equation": "C₄H₉S* → C₄H₉* + S*", "doubts": ["Some of these results are doubtful; see the notes after them."], "reaction_energy_eV": {"r²SCAN+rVV10": 1.39, "rev-vdW-DF2": 1.29, "optB88-vdW": 1.25, "spread": "0.14 eV (10%)"}, "vibrations": "calculated and estimated", "log10_rate_of_crossing_its_top_per_molecule_per_second": {"r²SCAN+rVV10": [-5.1, -1.6, 0.7], "rev-vdW-DF2": [-3.7, -0.5, 1.7], "optB88-vdW": [-3.4, -0.3, 1.9], "spread": [1.7, 1.3, 1.2]}, "notes_on_the_results": {"doubts": ["By r²SCAN+rVV10 at 250 °C its product mostly falls back, so its rate of crossing is an upper limit on its decomposing by this path.", "In C₄H₉S* → C₄H₉* + S* nothing was followed to the gas. Its products lie where the path ended, which may be far above their lowest places. So the molecule may decompose nearly as fast as it crosses that top."]}}, "loss_by_H₂O": {"equation": "C₄H₉S* + H₂O → BuSH + OH*", "doubts": ["Some of these results are doubtful; see the notes after them."], "reaction_energy_with_the_by_product_in_the_gas_eV": {"r²SCAN+rVV10": 1.75, "rev-vdW-DF2": 1.65, "optB88-vdW": 1.76, "spread": "0.11 eV (6%)"}, "the_same_with_the_product_settled_to_a_lower_form_which_the_rates_do_not_use_eV": {"r²SCAN+rVV10": 1.51, "rev-vdW-DF2": 1.42, "optB88-vdW": 1.52, "spread": "0.10 eV (7%)"}, "vibrations": "calculated", "notes_on_the_results": {"doubts": ["A stretch of its way has no located saddle, and a higher one may lie there.", "This is of H₂O's binding. No bound state of the whole molecule was found."]}}}, "chlorinated cristobalite": {"no_layer": "No layer was built, since by r²SCAN+rVV10 the whole molecule leaves within a second even at 100 °C, and no reaction that was found would leave a lasting product within an hour at 1 kPa and up to 400 °C."}}, "precursor_on_a_full_layer": {"Cu(111)": {"note": "These take the layer as given, though r²SCAN+rVV10 doesn't show it to stay at 350 °C.", "cell": "1.48 nm², with 234 atoms in the slab and its layer, 2×2 k-points and a cutoff of 510 eV", "whole_molecule": {"held_by": "no bond or hydrogen bond, going by distances", "shortest_distances_Å": {"its Hf to an inhibitor's H": 2.91}, "height_of_its_Hf_above_the_undisturbed_layer's_highest_heavy_atom_Å": 3.7, "bader_charge_of_the_bound_molecule_e": -0.02, "binding_energy_eV": {"r²SCAN+rVV10": -0.3, "rev-vdW-DF2": -0.29, "optB88-vdW": -0.44, "spread": "0.15 eV (50%)"}, "vibrations": "estimated", "desorption": {"log10_rate_constant_per_second": {"r²SCAN+rVV10": ["at once", "at once", "at once"], "rev-vdW-DF2": ["at once", "at once", "at once"], "optB88-vdW": [12.5, "at once", "at once"]}}}, "fastest_reaction_by_r²SCAN+rVV10_at_250_C": {"equation": "HfCl₄ → HfCl₃* + Cl*", "doubts": ["Its way in between the inhibitors wasn't followed all the way from the gas, and may have a higher point.", "Some of these results are doubtful; see the notes after them."], "sort": "scission of its Hf–Cl bond", "lengths_at_its_top_Å": {"Hf–Cl, parting": 3.44}, "vibrations": "from the clean face and estimated", "log10_prefactor_per_second_at_250_C": 12.7, "notes_on_the_results": {"doubts": ["Its product is a neutral HfC₄H₉SCl₃ with no bond to the face or the layer, which could desorb. That wasn't calculated, so its rate isn't that of anything's staying, and leaves out any escape before that product falls back.", "The search moved inhibitors by up to 2.3 Å across the face, and the energies include that. No barrier to those moves was calculated, so the layer may block more than this shows.", "Other bonds changed too, or an inhibitor was pushed up, and the energies include that."]}}}}, "precursor_on_a_layer_with_one_molecule_missing": {"Cu(111)": {"note": "These take the layer as given, though r²SCAN+rVV10 doesn't show it to stay at 350 °C.", "cell": "1.48 nm², with 220 atoms in the slab and its layer, 2×2 k-points and a cutoff of 510 eV", "not_searched": ["The products of scission of its Hf–Cl bond didn't keep their bonds as DFT relaxed them."], "whole_molecule": {"held_by": "no bond or hydrogen bond, going by distances", "shortest_distances_Å": {"its Hf to an inhibitor's H": 3.04}, "height_of_its_Hf_above_the_undisturbed_layer's_highest_heavy_atom_Å": 1.5, "bader_charge_of_the_bound_molecule_e": 0.01, "binding_energy_eV": {"r²SCAN+rVV10": -0.52, "rev-vdW-DF2": -0.45, "optB88-vdW": -0.69, "spread": "0.24 eV (46%)"}, "vibrations": "estimated", "desorption": {"log10_prefactor_per_second_at_250_C": 16.5, "log10_rate_constant_per_second": {"r²SCAN+rVV10": [11.6, 12.6, "at once"], "rev-vdW-DF2": [12.4, "at once", "at once"], "optB88-vdW": [9.6, 10.9, 11.8], "spread": [2.8, null, null]}}}}}, "comparison": {"about": "These are calculated steps on ideal slabs, and no forecast of whether or where a film grows, even where the methods agree. A rule that we built on such steps called 22 of 50 published cases of selective deposition rightly (44%), where always saying “no selectivity” gets 25. What follows comes from the same states as the rates above. The precursor's uptake is how often an empty site gains it for at least a second. Where the bound molecule stays that long, every collision is assumed to count, less any that a calculated saddle before that state turns back. Otherwise it's the collisions times the chance of its likeliest reaction that leaves its central atom there. It has a range where a product can fall back or carry that atom off, or where the whole molecule, if it ignored its neighbours, would fill most sites but leaves within a second, as the further step that uses that state up takes a second or no time. Where r²SCAN+rVV10 has a by-product leave within that second, its calculated exit is the further step, and gives no range. By our own criterion the inhibitor stays where a lone molecule takes the layer's form within 100 s at 100 Pa, and then can't return to the gas within a second. A form that loses an H to a metal, or an acidic one to a bare metallic nitride's N or a metal's adsorbed O (whose hop to the metal is assumed), stays instead unless it's over 0.2 eV uphill in free energy, with that H adsorbed or gone as H₂ at 0.1 Pa, and always where we lack the H's energy. The layer is then taken to be complete, unless heat removes one of its molecules, or takes one over the top of a scission on a metal (other than a β hydrogen's), within a second, which may only thin it, and the precursor then has no rate. Nor has it where a form that wouldn't last crosses such a top, or loses one of two fragments other than H, sooner than it returns to the gas. Otherwise, where no form stays the surface is taken to be clean, though a few molecules may still break there, and where only another form does, whose layer wasn't calculated, the precursor has no rate. A layer is full by our own cut-off on what a further molecule gains, and a missing molecule's site is as it was before the inhibitor came. Further bonds, cross-links and reactions of a molecule's leftover ligands are left out, and only a few sorts of loss were searched. A form that has given off a by-product is assumed not to return, though on a hydroxylated oxide it might, by taking a neighbouring OH's proton.", "the_inhibitor's_fate": {"Cu(111)": {"r²SCAN+rVV10": ["stays", "stays", "may decompose"], "rev-vdW-DF2": ["stays", "stays", "may decompose"], "optB88-vdW": ["stays", "stays", "thins or decomposes"]}, "chlorinated cristobalite": {"r²SCAN+rVV10": ["reacts too slowly to stay", "reacts too slowly to stay", "reacts too slowly to stay"], "rev-vdW-DF2": ["reacts too slowly to stay", "reacts too slowly to stay", "reacts too slowly to stay"], "optB88-vdW": ["reacts too slowly to stay", "reacts too slowly to stay", "reacts too slowly to stay"], "HSE06-D3(BJ)": ["reacts too slowly to stay", "reacts too slowly to stay", "reacts too slowly to stay"], "ωB97M-V": ["reacts too slowly to stay", "reacts too slowly to stay", "reacts too slowly to stay"]}}, "log10_of_the_precursor's_uptake_on_Cu(111)_over_that_on_chlorinated cristobalite": {"without the inhibitor": {"r²SCAN+rVV10": ["27.6 to 36.5", "20.2 to 32.8", "15.2 to 30.2"], "rev-vdW-DF2": ["22.9 to 37.5", "16.4 to 33.6", "12.0 to 30.8"], "optB88-vdW": ["21.3 to 35.3", "15.1 to 31.8", "10.9 to 29.4"], "spread": [6.3, 5.1, 4.3]}}, "at_250_C": {"the inhibitor": "By r²SCAN+rVV10, on Cu(111) the inhibitor stays, and on chlorinated cristobalite it reacts too slowly to stay. On Cu(111) heat breaks up a better-held molecule of the layer in very roughly 10^2 s (C₄H₉S* → C₄H₉* + S*, +1.4 eV), though its fragments lie so high, where its path ended, that they would nearly always rejoin. What that leaves can differ from the calculated gap.", "without the inhibitor": "By r²SCAN+rVV10, on Cu(111) the precursor is taken up by reacting (HfCl₄ → HfCl₃* + Cl*), at about 10^-1 s⁻¹, or at about 10^4 s⁻¹ if that product, which can fall back, is used up at once. On chlorinated cristobalite the precursor is taken up by reacting (HfCl₄ → HfCl₃* + Cl*, opening one of the face's Si–O bonds), at under 10^-10 s⁻¹. Its calculated uptake is at least tenfold faster on Cu(111) by all 3 methods."}}, "run_times": {"about": "Measured hours of all the calculations that this pair draws on, most of which other records share. A card is a GPU.", "programs": ["dft", "dft", "PET-MAD-S 1.6.0", "dft-python", "simple-dftd3 1.7"], "r²SCAN+rVV10": {"core_hours": 1068.18}, "rev-vdW-DF2": {"core_hours": 174.78}, "optB88-vdW": {"core_hours": 176.1}, "HSE06-D3(BJ)": {"core_hours": 29.32}, "ωB97M-V": {"core_hours": 65.74}, "searches, and other runs": {"core_hours": 808.16, "card_hours": 0.17}}}